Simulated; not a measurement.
{"formula": "P4ON6", "space_group": "Pnnm", "property": "relaxed structure and formation energy", "method": {"name": "r²SCAN", "program": "dft", "known_error": "On compounds other than oxides and halides in our tests, it missed measured formation enthalpies by 0.06 eV per atom and volumes by 1.6% on average. Its competing phases and elements may have used any of our builds. Put on one zero, their energies agreed within 0.13 meV per atom in nine of ten, but about one magnetic run in fifty ended in another state."}, "notes": ["A learned potential took the relaxation's first steps, and DFT finished it. No distortion of lower symmetry was looked for, except any that an order of spins or orbitals brings, so the crystal may be unstable against one.", "The hull is built from a list of measured and predicted phases of these elements, in the same method. Most of those were relaxed by a learned potential and then loosely by DFT, which in a few left the potential's cell as it was.", "A label such as P1 counts that element's sites, in the structure's order.", "The formation energy is relative to black P (measured enthalpies usually start from red P or else from white P, which lies higher), O₂ molecules and N₂ molecules.", "The gap in r²SCAN is typically 20 to 30% too narrow, by our tests."], "structure": {"cell": {"a": 6.115, "b": 6.859, "c": 6.839}, "sites": [["P", "4e", 0, 0, 0.1859], ["P", "4g", 0.2057, 0.36, 0], ["O", "2c", 0, 0.5, 0], ["N", "4g", 0.1021, 0.137, 0], ["N", "8h", 0.1754, 0.8795, 0.2986]], "relaxed_in": "r²SCAN", "before_relaxation": {"source": "a calculated one from the Materials Project", "space_group": "Pnnm", "cell": {"a": 6.103, "b": 6.84, "c": 6.823}, "sites": [["P", "4e", 0, 0, 0.1859], ["P", "4g", 0.2054, 0.3601, 0], ["O", "2c", 0, 0.5, 0], ["N", "4g", 0.1018, 0.1371, 0], ["N", "8h", 0.1756, 0.8801, 0.2989]]}}, "values": {"formation_energy_eV_per_atom": -0.661, "energy_above_hull_meV_per_atom": 0, "cohesive_energy_eV_per_atom": 4.76, "band_gap_eV": 5.12, "gap_is_direct": false, "least_direct_gap_eV": 5.42, "density_g_per_cm3": 2.59, "volume_Å3_per_atom": 13.04, "magnetic_order": "none", "dimensions_of_bonding": 3, "is_polar": false, "nearest_neighbours_Å": {"P–N": 1.56, "P–O": 1.58}, "neighbours": {"P1": "4 N (2 at 1.56 and 2 at 1.70 Å)", "P2": "3 N (2 at 1.56 and 1 at 1.66 Å) and 1 O at 1.58 Å", "O": "2 P at 1.58 Å (180° apart)", "N1": "3 P (1 at 1.66 and 2 at 1.70 Å)", "N2": "2 P at 1.56 Å (143° apart)"}, "lowest_mixture_of_other_formulas": [{"formula": "P3N5", "space_group": "C2/c", "share_of_atoms": 0.727, "formation_energy_eV_per_atom": -0.421, "structure_is_from": "the Materials Project"}, {"formula": "PON", "space_group": "I2_12_12_1", "share_of_atoms": 0.273, "formation_energy_eV_per_atom": -1.284, "structure_is_from": "the Materials Project"}], "energy_above_that_mixture_meV_per_atom": -4}, "notes_on_the_results": {"notes": ["Through its 4 N, P1 shares an edge with 1 P, and corners with 4 P (P–N–P 131 to 143°). Through its 1 O and 3 N, P2 shares corners with 5 P (P–N/O–P 131 to 180°).", "Another structure of this formula, one from the Materials Project in space group Pc, lies 11 meV per atom above the crystal.", "The relaxed crystal is itself among the listed phases, one from the Materials Project, and the Materials Project or the COD lists a sample in its space group.", "No moments survive from a start with parallel spins.", "The band gap is indirect, from the zone-boundary point k = (0, 0, 0.5) to a point near k = (0.4, 0.33, 0). The least direct gap lies at a point near k = (0.42, 0.37, 0.03). Here k is in the reciprocal axes of the conventional cell."]}, "run_times": {"relaxation_and_ground_state": ["r²SCAN single point, 2 runs (22 atoms): 12 s (36 k-points, spin-polarised) and 14 s (128 k-points) on 4 vCPUs (AMD EPYC).", "r²SCAN relaxation (22 atoms, 36 k-points, 6 steps): 6 s on 16 vCPUs (AMD EPYC).", "r²SCAN single point with band energies, 2 runs (22 atoms, 36 k-points): 7 s (bands at 40 k-points) and 10 s (bands at 72 k-points) on 16 vCPUs (AMD EPYC).", "r²SCAN single point with band energies (22 atoms, 36 k-points, bands at 27 k-points): 13 s on 4 vCPUs (AMD EPYC).", "Together these used 8.7 vCPU-minutes."]}}